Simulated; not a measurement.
{"formula": "LaAlO3", "space_group": "R-3c", "property": "barrier to an ion's migration", "of": {"ion": "O", "charge": -2, "mechanism": "vacancy", "path": "the easiest that leads in all three directions"}, "method": {"name": "r²SCAN in a supercell, on paths from nudged elastic bands in the learned potential PET-MAD", "program": "The DFT code, with UPET 0.3.1 and ASE 3.30 for the paths", "known_error": "For doubly charged ions in crystals without moments we have compared only four barriers with measurements, which plain r²SCAN missed by 0.1 to 0.3 eV, three of them too low."}, "notes": ["The barrier is the least energy, above the lowest form of one isolated vacancy, at which the hops that were found join into one network in three directions. The energy to make the vacancy, its binding to other defects, and zero-point motion are left out.", "The supercell has 80 atoms and repeats every 10.7 Å, with the crystal's lattice held. The vacancy is made by removing O²⁻, against a uniform background charge, so no polaron goes with it.", "The potential's own values come from structures that the learned potential PET-MAD relaxed and DFT didn't. The potential was trained on r²SCAN, and has no notion of charge.", "Fixed settings of the search for hops, unless a run says otherwise: BFGS relaxes the defect's forms to 0.015 eV/Å or for 150 steps, whichever comes first. A band starts with 5 to 9 images between its ends, and has springs of 1 eV/Å² and the improved tangent. FIRE moves it to 0.3 eV/Å or for 25 steps, and then, with its top image climbing and looser limits for the others, to 0.04 eV/Å or for 80 steps. A band that passes a resting place is split there. A top image that hasn't settled is then moved on its own, by BFGS. A hop is given up if its ends relax to other places, if over 0.12 eV/Å is left on its top image, or if an atom jumps over 2.2 Å between images. In a larger cell BFGS relaxes each form and saddle to 0.01 eV/Å or for 110 steps, with a saddle kept from moving along its band. Any band still running 120 minutes into the search is stopped, and so is any relaxation at 180 minutes.", "Fixed settings of DFT's correction of a hop: it takes up to 10 quasi-Newton steps, which start from the potential's force constants and move no atom over 0.2 Å. They end once the next is predicted to change the energy by under 0.02 eV, or 0.06 after the last that is allowed, and that change is added. A saddle whose first forces reach 0.15 eV/Å (rms) is also tested by a step off it.", "The remaining notes are on the crystal's structure and ground state.", "The gap in r²SCAN is typically 20 to 30% too narrow, by our tests."], "caution": "Some of these results are doubtful; see the notes after them.", "structure": {"cell": {"a": 5.368, "c": 13.11}, "sites": [["La", "6a", 0, 0, 0.25], ["Al", "6b", 0, 0, 0], ["O", "18e", 0.4704, 0, 0.25]], "relaxed_in": "r²SCAN", "starting_structure": "a measured one from the Crystallography Open Database"}, "values": {"barrier_in_all_three_directions_eV": 0.61, "hops_calculated_in_DFT": [{"between": "two O sites", "length_Å": 2.68, "saddle_above_the_lowest_form_eV": 0.61}], "neighbours_of_the_moving_ion": {"at_the_limiting_saddle": "1 Al at 1.74 Å and 2 La at 2.30 Å", "nearest_other_atom_there": "O at 2.56 Å", "nearest_Al_there_had_they_not_moved": "1.56 Å", "nearest_Al_when_it_is_on_its_lattice_site": "2 at 1.90 Å"}, "by_the_learned_potential_alone": {"barrier_in_all_three_directions_without_size_correction_eV": 0.79, "energies_along_the_limiting_hop_without_size_correction_eV": [0.0, 0.28, 0.67, 0.79, 0.59, 0.2, 0.0], "limiting_hop_bows_by_Å": 0.2}}, "ground_state": {"method": "r²SCAN", "program": "dft", "energy_above_hull_meV_per_atom": 0, "magnetic_order": "none"}, "notes_on_the_results": {"notes": ["The barrier isn't corrected for the strain between the defect and its periodic copies, which is often worth 0.1 eV. The potential's correction, from a cell of 320 atoms (15.2 Å), wasn't applied, since its energies, on structures that it relaxed and DFT didn't, shift there against each other by up to 0.10 eV, which for an anion's vacancy may come from a change of its charge in the potential, and not from strain. By a sum over point charges, the charge's interaction with its copies makes the barrier too high by about 0.5 eV divided by the static permittivity, which wasn't calculated.", "On the potential's vacancy and saddle, r²SCAN found forces of 0.18 eV/Å (rms). Relaxing them in r²SCAN moved atoms by up to 0.08 Å. That took 2 steps for the vacancy and 1 step for the saddle.", "The easiest path, which crosses the crystal in the ab plane, takes 0.60 eV, by a calculation that rests partly on structures which only the potential relaxed.", "In the supercell the potential has 0.79 eV for the saddle that limits its own easiest path, and on the same structures, with no atom moved, a second potential, PET-OMat, has 0.88 eV.", "The search follows a limited number of forms and hops, and can miss a lower path. Of 4 candidate hops, 2 were followed to a saddle."]}, "run_times": {"this_property": ["The learned potential PET-MAD, relaxations and nudged elastic bands for a vacancy's hops (79 atoms, at least 2 paths, minima and saddles relaxed again with 319 atoms): 3.0 min on 16 vCPUs (AMD EPYC).", "The learned potential PET-MAD, finite-difference Hessian to precondition DFT's steps, 2 runs (79 atoms): 69 to 91 s each on 4 vCPUs.", "r²SCAN single point, 5 runs (79 atoms, 1 k-point, charged cell): 33 to 43 s each on 4 vCPUs (Intel Xeon), summing to 3.1 min.", "Together these used 71 vCPU-minutes."]}}